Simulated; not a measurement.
{"formula": "CdS", "space_group": "F-43m", "property": "point defect", "of": {"defect": "Er on Cd's site"}, "method": {"name": "HSE06 supercell at one k-point, with the atoms relaxed from where r²SCAN left them after a search in PBEsol, and corrected for its size, with r²SCAN's changes of energy in a larger supercell of 128 atoms, with the 4f electrons of Er held in the core, as many as Er³⁺ has", "program": "VASP 6.6.1, with our DFT code for the band gap and the permittivities, and pydefect 0.10.1 for the correction", "known_error": "This sort of defect wasn't checked systematically, but donors' levels deeper than 0.1 eV were 0.3 eV from measured ones on average, and anion vacancies' 0.5 eV; any level at which the 4f shell of Er gains or loses an electron is missing, and so is any charge that needs one; those tests had no larger supercell and no relaxation in the hybrid."}, "notes": ["Charges from +1 to −1 were calculated, in a supercell of 54 atoms whose images lie 12.5 Å apart. There, at one mean-value k-point, away from Γ, VASP relaxed eight defect structures with PBEsol, and then, with r²SCAN, the best at each charge that the defect held. A relaxation stops, often at its first step in the second functional, once it is predicted to gain under 4 meV more in the first or 8 meV in the second, and that gain is counted. One that runs out of steps may have up to 50 meV left. The size correction (after Kumagai and Oba) uses a static permittivity of 9.1.", "The 4f electrons of Er are held in the core, so any band edge, level or trapping that they would bring is left out.", "A DX centre isn't ruled out, since the search has missed that deep state of charge −1 in other such donors. Only the nearest neighbours are listed, so longer bonds may be left out.", "A shallow level's depth isn't the hybrid's own, since the model takes its mass and permittivity from the study in r²SCAN.", "The remaining notes are on the crystal's structure and ground state.", "The gap in r²SCAN is typically 20 to 30% too narrow, by our tests."], "caution": "Some of these results are doubtful; see the notes after them.", "structure": {"cell": {"a": 5.878}, "sites": [["Cd", "4a", 0, 0, 0], ["S", "4c", 0.25, 0.25, 0.25]], "relaxed_in": "r²SCAN", "starting_structure": "a measured one from the Crystallography Open Database"}, "values": {"host_band_gap_eV": 2.11, "stable_charges": [1, 0], "further_charges_may_be_stable": true, "transition_levels": [{"charges": "+1/0", "above_valence_band_eV": 2.08, "below_conduction_band_eV": 0.03, "kind": "shallow donor"}]}, "ground_state": {"method": "r²SCAN", "program": "our DFT code", "energy_above_hull_meV_per_atom": 0, "magnetic_order": "none"}, "notes_on_the_results": {"notes": ["VASP then relaxed the perfect cell and two of the defect's structures in HSE06, on the same lattice. The perfect cell's atoms hardly moved. The valence-band top is the perfect cell's highest level, moved by r²SCAN's step from its k-point to the true top, and the gap of 2.1 eV is HSE06's by our DFT code.", "With r²SCAN, VASP also relaxed the states that are stable or nearly so in a larger supercell, of 128 atoms whose images lie 16.6 Å apart, and corrected them likewise. That changed their energies by 0.00 eV at +1. HSE06 wasn't run in that cell, and its energies at those charges are given the same changes.", "As the Fermi level rises through the gap, the defect's charge goes from +1 to 0. (+1/0) is shallow: no deeper state of its electron was found, and a hydrogen-like model with a calculated band mass of 0.17 free-electron masses binds it by roughly 0.027 eV. No negative state was found to be stable in the gap.", "Counting from the valence-band top, the study from r²SCAN's energies, in the same gap, has (+1/0) shallow, about 0.027 eV from the conduction-band bottom by a hydrogen-like model.", "At a charge of +1, it has 4 S at 2.56 Å, where Cd had 4 S at 2.55 Å.", "In HSE06 some of the charge is in a band at a charge of 0, so that state is left out.", "The defect's own relaxation in HSE06 gained 0.00 eV at +1.", "These further numbers aren't settled. A state at a charge of 0 isn't counted, since some of the charge is in a band. If it is counted, then by HSE06's own states, at +1 and 0, (+1/0) lies 0.68 eV inside the conduction band. The energy of so spread an electron depends on the cell. At its one k-point, the perfect crystal's lowest empty level lies 0.95 eV above the conduction-band bottom, and the electron gains up to 0.10 eV by exchange with itself.", "Another form of this crystal is 3 meV per atom lower, so this one may be unstable to a distortion that this supercell can't hold."]}, "run_times": {"this_property": ["Our DFT code, r²SCAN single point (2 atoms, 6×6×6 k-mesh): 3 s on 4 vCPUs (AMD EPYC).", "Our DFT code, HSE06 single point (2 atoms, 6×6×6 k-mesh): 4 s on 16 vCPUs (AMD EPYC).", "Our DFT code, r²SCAN single point with band energies (2 atoms, 7×7×7 k-mesh, bands at 4 k-points): 4 s on 4 vCPUs (AMD EPYC).", "Our DFT code, r²SCAN DFPT Γ-point phonons, permittivity and Born charges with their ground state (2 atoms, 7×7×7 k-mesh, 9×9×9 k-mesh for the density and further k-points of its own for the field's response): 11 s on 4 vCPUs (AMD EPYC).", "pydefect, finite-size charge corrections, 9 runs: 2 to 3 s each on 4 vCPUs (AMD EPYC), summing to 24 s.", "Its runs, timed or not, include those on the perfect crystal, and the semilocal search for the defect's structures."]}}